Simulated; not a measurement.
{"formula": "NiMnSe2", "space_group": "P-3m1", "property": "surface energy and band edges", "of": {"face": "(1 0 -1 2)", "termination": "Se, with NiMn at 0.44 Å beneath it as cut"}, "method": {"name": "r²SCAN on a slab, with HSE06 for the band edges that are marked so", "program": "dft", "known_error": "Magnets with a gap are untested, and on ten faces of other crystals ionisation energies were on average 0.8 eV too low in r²SCAN and 0.4 eV off in HSE06, and up to 1.7 and 1.1 too low."}, "notes": ["The slab was started in the crystal's magnetic order, and no other was tried at the face.", "The band edges given are the crystal's own.", "The surface stress is rough: in our test on one face of a metal, it went from 0.8 to 1.9 N/m with the mesh and the thickness.", "The moments are sizes, for each element's outermost atoms, however deep those lie. Each is within a sphere whose radius is about 0.4 of its atom's shortest bond, so a change in that bond at the face changes the value by that alone.", "The slab's atoms weren't shaken in DFT, so any distortion that orders the orbitals at the face may have been missed. In our tests with a U on six faces whose ions have a choice of orbitals, shaking lowered two surface energies, by 12 and 23%.", "The slab is bare and stoichiometric. A learned potential (PET-OMat) chose its cut and starting positions, from which r²SCAN relaxed it, with its middle held. A reconstruction may have been missed.", "The remaining notes are on the crystal's structure and ground state.", "r²SCAN's large moments can open a gap in a chalcogenide or pnictide of Fe, Co or Ni that is really a metal, as FeSe is, though a real gap may also be over twice as wide.", "r²SCAN can choose the wrong magnetic order, or give one to a crystal that really has none."], "caution": "Some of these results are doubtful; see the notes after them.", "structure": {"cell": {"a": 3.727, "c": 5.924}, "sites": [["Ni", "1a", 0, 0, 0], ["Mn", "1b", 0, 0, 0.5], ["Se", "2d", "1/3", "2/3", 0.2335]], "relaxed_in": "r²SCAN", "starting_structure": "a calculated one from the Alexandria database", "slab": {"atoms": 36, "thickness_A": 19.6, "surface_cell": {"a": 3.73, "b": 8.76, "gamma": 90.0}}}, "values": {"surface_energy_J_per_m2": 0.61, "ionisation_energy_eV": 4.84, "electron_affinity_eV": 4.63, "ionisation_energy_hse06_eV": 5.2, "electron_affinity_hse06_eV": 3.89, "work_function_eV": 4.92, "gap_at_face_eV": 0.0, "tensile_surface_stress_averaged_over_directions_N_per_m": 1.8, "outer_atoms_move_out_from_slab_middle_A": {"Se": -0.04}, "moment_within_spheres_of_topmost_atoms_μB": {"Mn": 4.25, "Ni": 1.15}, "their_moment_within_spheres_in_the_crystal_μB": {"Mn": 4.23, "Ni": 1.22}}, "ground_state": {"method": "r²SCAN", "program": "dft", "energy_above_hull_meV_per_atom": 12, "magnetic_order": "ferrimagnetic"}, "notes_on_the_results": {"notes": ["The slab has no gap. That may be because its faces have states of their own, but also because its d or f electrons have filled other orbitals than in the crystal, so all its values are doubtful.", "HSE06 was run on a mesh that is coarse for a slab with no gap, so its band edges are less sure.", "The cut breaks 12.2 Ni–Se (2.56 Å) and 6.1 Mn–Se (2.67 Å) bonds per nm², besides 6.1 Ni–Mn (2.96 Å) contacts, for the two new faces together."]}, "run_times": {"this_property": ["The learned potential PET-OMat, first guess at the structure, which DFT may not use (4 atoms): 9 s on 4 vCPUs (AMD EPYC).", "The learned potential PET-OMat, screening and relaxations of candidate slabs, 3 runs (at most 96 atoms): from 27 s (1 face) to 3.3 min (12 faces) on 16 vCPUs (AMD EPYC), summing to 4.2 min.", "r²SCAN single point, 11 runs (spin-polarised): from 30 s (24 atoms, 18 k-points, cell with vacuum) to 9.4 min (32 atoms, 120 k-points, cell with vacuum) on 16 vCPUs, summing to 25 min.", "r²SCAN single point, 5 runs (spin-polarised): from 28 s (4 atoms, 440 k-points) to 2.9 min (4 atoms, 2,760 k-points) on 4 vCPUs (Intel Xeon), summing to 5.7 min.", "r²SCAN relaxation in a fixed cell, 7 runs (spin-polarised, cell with vacuum): from 18 s (28 atoms, 24 k-points, 2 steps) to 3.1 min (36 atoms, 50 k-points, 4 steps) on 16 vCPUs, summing to 9.3 min.", "r²SCAN single point with band energies, 2 runs (spin-polarised, cell with vacuum): 37 s (28 atoms, 40 k-points, bands at 33 k-points) and 7.5 min (64 atoms, 20 k-points, bands at 20 k-points) on 16 vCPUs.", "r²SCAN single point with band energies, 2 runs (4 atoms, bands at 1 k-point, spin-polarised): 9 s (144 k-points) and 11 s (288 k-points) on 4 vCPUs (Intel Xeon).", "HSE06 single point with band energies (4 atoms, 144 k-points, bands at 6 k-points, spin-polarised): 14 s on 16 vCPUs (AMD EPYC).", "HSE06 single point, 3 runs (spin-polarised, cell with vacuum): from 4.0 min (20 atoms, 15 k-points) to 40 min (48 atoms, 9 k-points) on 16 vCPUs (Intel Xeon), summing to 53 min.", "Together these used 27 vCPU-hours.", "These runs were for 4 cuts of its faces together."]}}